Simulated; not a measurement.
{"formula": "SiO2", "space_group": "Fd-3m", "property": "Raman spectrum", "method": {"name": "harmonic modes at Γ, from force constants, Born charges and Raman tensors by perturbation theory in r²SCAN, with Placzek's formula for a powder's areas at 532 nm and 300 K, off resonance", "program": "The DFT code, with our own scripts for the modes, their symmetries and their areas", "known_error": "In our tests on 40 insulators, half of 110 measured Raman lines were met within 1.4%, and nine in ten within 7%; none of those crystals had an imaginary mode at Γ."}, "notes": ["The remaining notes are on the crystal's structure and ground state.", "The gap in r²SCAN is typically 20 to 30% too narrow, by our tests."], "caution": "Some of these results are doubtful; see the notes after them.", "structure": {"origin_choice": 2, "cell": {"a": 7.401}, "sites": [["Si", "8a", 0.125, 0.125, 0.125], ["O", "16c", 0, 0, 0]], "relaxed_in": "r²SCAN", "starting_structure": "a calculated one from the Materials Project"}, "values": {"lines_allowed_by_symmetry": 1, "strongest_line_cm-1": null, "strongest_line_percent_of_area": null, "strongest_line_efficiency_1e-9_per_cm_per_sr": null, "total_efficiency_1e-9_per_cm_per_sr": null, "lines": [{"frequency_cm-1": 761, "symmetry": "T2g", "area_percent_of_strongest": null, "kinetic_energy_and_motion": "Si 100%"}], "optical_modes_by_where_symmetry_allows_them": {"Raman": "T2g", "infrared": "2T1u", "neither Raman nor infrared": "A2u + Eu + T2u"}, "mean_electronic_permittivity": 2.01}, "measured": ["Measured on SiO2 (amorphous): electronic permittivity 2.098 (extrapolated from visible refractive index, refractive index dispersion).", "Measured on SiO2 (amorphous): electronic permittivity 2.15 (high-frequency dielectric constant)."], "ground_state": {"method": "r²SCAN", "program": "dft", "energy_above_hull_meV_per_atom": 25, "magnetic_order": "none"}, "notes_on_the_results": {"notes": ["By the unsettled areas, the line of largest area, at 761 cm⁻¹ and of symmetry T2g, has an efficiency of 0.52 × 10⁻⁹ per cm and steradian.", "No strongest line or area counts as a value, since the structure is unstable as calculated.", "An imaginary frequency means that in r²SCAN the crystal would distort along that vibration. Moving the atoms along the vibration at 88i cm⁻¹ would lower the space group to I-42d, R32 or Ima2, or further, depending on how its components are combined.", "An imaginary mode, T2u at 88i cm⁻¹, isn't Raman-active, and so isn't among the lines.", "Its harmonic spectrum, by frozen waves, has a mode of 88i cm⁻¹ at Γ, so the crystal may distort at 0 K, and all of this is for the undistorted structure.", "The remaining notes are on the crystal's structure and ground state.", "The crystal lies 25 meV per atom above another structure of this formula, a measured one (COD 9005017) in space group P3_221."]}, "run_times": {"this_property": ["r²SCAN DFPT Γ-point phonons, permittivity and Born charges with their ground state (6 atoms, 5×5×5 k-mesh, further k-points of its own for the field's response): 15 s on 4 vCPUs (AMD EPYC).", "r²SCAN DFPT Raman tensors and χ⁽²⁾ with their ground state (6 atoms, 3×3×3 k-mesh, 4×4×4 k-mesh for the density and further k-points of its own for the field's response): 9 s on 16 vCPUs (AMD EPYC).", "Together these used 3.4 vCPU-minutes."]}}